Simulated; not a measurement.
{"title": "Selective deposition: a molecule's loss from a full layer of SiMe₂(nOct)(NMe₂) [(dimethylamino)dimethyl(octyl)silane] on bare TiN(100), by H₂ [hydrogen]", "notation": "A star marks what is bound to the surface. Where an atom or a bond is called the face's, it may be the layer's.", "scope": "Only a few sorts of loss were searched, and “the by-product” is whatever leaves the layer. The co-reactant has to react within the layer. Any that splits elsewhere on the metal and diffuses in is left out. No other isomer of what leaves was searched.", "series": [{"series": "Selective deposition: a molecule's loss from a layer of SiMe₂(nOct)(NMe₂) [(dimethylamino)dimethyl(octyl)silane] on each surface, by H₂ [hydrogen]", "what_changes": "the surface"}, {"series": "Selective deposition: a molecule's loss from a layer of each inhibitor on bare TiN(100), by H₂ [hydrogen]", "what_changes": "the inhibitor"}, {"series": "Selective deposition: a molecule's loss from a layer of SiMe₂(nOct)(NMe₂) [(dimethylamino)dimethyl(octyl)silane] on bare TiN(100), by each co-reactant", "what_changes": "the co-reactant"}], "method": {"slab": "The slab was cut from the bulk crystal, with 4 atomic layers. The lowest 2 are held at the bulk's places. Its pattern was then repeated in a wider cell. It carries a layer of SiC₁₂H₂₈N from SiMe₂(nOct)(NMe₂), held by C–Ti and N–Ti bonds (SiMe₂(nOct)(NMe₂) → SiC₁₂H₂₈N* + ½ H₂), with 2 in the cell, or 1.1 per nm². Learned potentials proposed that packing, and it's full by our own criterion. For each sort of loss up to three molecules were tried, from the half that the potential finds better held (or the nearest pairs, for a disulfide), and the easiest is given. A weaker one may go sooner, and the last ones later. For this record DFT relaxed all but the 80 held atoms of the slab's 244 (Ti₈₀Si₂C₂₄H₅₆N₈₂), in a periodic cell of 13.36 by 13.36 Å at 90° (1.78 nm²) that is 27.5 Å high.", "dft": "Plane-wave PAW DFT, with a cutoff of 510 eV (around which the plane waves fade out), a 2×2 mesh of k-points shifted from Γ by 0.5 and 0.5 of a step, Gaussian smearing of 0.2 eV and a dipole correction. Each gas is one molecule in a box, at the same cutoff. Structures were converged on r²SCAN+rVV10's own forces, to 0.03 eV/Å unless a doubt says otherwise, by our optimiser, in which a learned potential only chooses the next point. Each energy is then a single point with a search for lower electronic states, magnetic ones included. The values in optB88-vdW, rev-vdW-DF2 and RPBE are such single points on r²SCAN+rVV10's structures, and not those methods' own minima or saddles. RPBE has no dispersion term, so can put a state that dispersion binds, as it does a large adsorbed molecule, far too high.", "search_for_poses": "The bound state is the lowest unreacted one that the searches for reactions met, so only places near the reacting sites were tried.", "search_for_reactions": "The sorts of reaction were chosen by rule, from the molecule's groups and the face's sites. Each was searched with the potential PET-MAD (PET-MAD-S 1.6, learned from r²SCAN without spin), with D3(BJ) added, from many docked starts at a few sites of each kind, by climbing from half-made bonds and by driving them. DFT followed the likeliest paths of the likeliest sorts, going by their tops and by how firmly their products are held. A product is its own path's, and a lower one may lie at another site. A saddle has a negative curvature in DFT, and was followed down on both sides. No barrier was searched for between the gas, the bound state and a path's own start. A lower path, or another reaction altogether, may exist.", "warnings": "The optimiser's points go through the program's interface for dynamics, which can warn of a trajectory's energy whenever the search jumps to an unrelated structure. A real change of electronic state at a given structure shows against its single point, and is then listed as a doubt.", "states": "All of these are r²SCAN+rVV10's, unless a key names another method. An atom's number is its place in the cell, and a bonded neighbour is any atom within about 1.3 times the sum of the covalent radii, which at a saddle can be a mere contact. Energies count from the surface before the step, with any arriving gas far away. An imaginary wavenumber is from DFT's curvature along a direction that the optimiser's model gave, so its size is a lower limit. Where a molecule has no bound empty level, its LUMO is a state of its box. A d band's centre is taken from 10 eV below the Fermi level to 5 eV above. The dipole is the whole cell's, and is positive where its positive end is on top. Lists of vibrations hold the other atoms still, and so can give a smaller imaginary one. Positions are those of the molecule and the atoms that hold it, with the vacuum along +z."}, "known_errors": ["This method's transition states missed our check against measurements: r²SCAN+rVV10 put 18 of 19, mostly of small molecules on silicon and metals, lower against the gas than experiments do, and was off by 0.38 eV on average (76% of their mean size, or 3.7 decades in a rate at 250 °C), and rev-vdW-DF2 by 0.30 eV (59%). A second check judged r²SCAN+rVV10's mean errors by pass marks that we fixed beforehand. Its measurements are mostly of small molecules, and its desorptions mostly of weakly bound ones, near 200 K. The 55 free-energy barriers to desorption from metals were 22% off, mostly too high, which passes, but is no better than guessing one value for all (rev-vdW-DF2 was 30% off, mostly too low, and misses). Without Au and Ag r²SCAN+rVV10's error is 32%, which would miss. The 31 on bare oxides and graphite were 18% off, which passes (rev-vdW-DF2 was 29% off, and misses). The 20 prefactors of desorption were 1.5 decades off, mostly too high, which only just passes, but is no better than guessing one value for all. The 16 free-energy barriers to a first reaction on metals were 26% off, mostly too low, which misses (rev-vdW-DF2 was 26% off, mostly too low, and misses). The 14 free-energy barriers to a layer's decomposition on metals were 51% off, mostly too high, which misses, and is no better than guessing one value for all (rev-vdW-DF2 was 50% off, and misses). The worst was four times too high, in a perfect layer that left its fragments no free site, and 3 more layers gave no value. The 10 chances that a precursor reacts at a collision were 4.2 decades off, too high in 8, which misses, and is no better than guessing one value for all (rev-vdW-DF2 was 4.0 decades off, too high in 8, and misses). About half of those references are our estimates from the dose that saturates a face, whereas the calculation is for its best site. The 12 chances that H₂ or CH₄ reacts at a collision with a metal were 1.6 decades off, too high in 12, which passes (rev-vdW-DF2 was 1.0 decades off, too high in 10, and passes). The 43 full layers' densities were 27% off, which misses. On metals the outcome was right for 42 of 43 molecules that react on heating, and 18 of 27 that leave whole, which misses. Another 5 of its slowest cases hadn't ended. No rate was checked for a precursor of Mo, Ru or Hf, on a native oxide, or for any precursor on a layer.", "Outside the rates, energies are electronic ones, extrapolated to no smearing, with no zero-point, thermal or entropy terms and no spin–orbit coupling. They hold for this slab and coverage, and the slab's size wasn't varied for this case.", "The layer is one small, perfect patch, and its neighbours' rearranging adds noise to every energy. A molecule beside a gap, a step or an earlier loss may go much sooner. One that has made further bonds to the face or to its neighbours, which this layer leaves out, may go much later.", "These are calculated steps on ideal slabs, and no forecast of whether or where a film grows, even where the methods agree. A rule that we built on such steps called 22 of 50 published cases of selective deposition rightly (44%), where always saying “no selectivity” gets 25."], "binding": {"reference": "The binding counts from another form of the surface, 0.09 eV below the prepared one in r²SCAN+rVV10, which was met in this search, so that the surface's own rearrangement isn't taken for binding. “The surface alone” below is that form, whose levels and dipole can differ from the prepared one's.", "value": {"quantity": "adsorption energy, which is negative where it binds. With its sign turned it's the barrier to desorption, if none lies in the way of adsorption", "eV": {"r²SCAN+rVV10": -0.1, "optB88-vdW": -0.03, "rev-vdW-DF2": -0.02, "RPBE": 0.28}, "agreement": "The slab's 3 methods with dispersion agree on the sign, and span 0.08 eV, about a value near zero. RPBE, without dispersion, has the opposite sign to r²SCAN+rVV10."}, "held_by": "no bond or hydrogen bond, going by distances", "shortest_distances_Å": {"its H to the face's Ti": 2.15}, "states": {"the surface alone": {"bonded_neighbours_Å": {"Ti127": "N107 1.98, N144 2.10, N145 2.11, N150 2.11, N149 2.12"}, "bader_charges_e": {"Ti127": 1.84}, "work_function_eV": 2.47, "d_band_centres_from_the_fermi_level_eV": {"Ti127": 0.56}, "dipole_e_Å": 0.05}, "the free molecule": {"bonded_neighbours_Å": {"H245": "H246 0.74", "H246": "H245 0.74"}, "bader_charges_e": {"H245": 0.0, "H246": 0.0}, "homo_lumo_gap_eV": {"r²SCAN+rVV10": 10.91}}, "the bound molecule": {"bonded_neighbours_Å": {"Ti127": "N107 2.03, N150 2.11, N144 2.11, N145 2.11, N149 2.13, H245 2.15, H246 2.15", "H245": "H246 0.76, Ti127 2.15", "H246": "H245 0.76, Ti127 2.15"}, "bader_charges_e": {"Ti127": 1.83, "H245": -0.02, "H246": 0.0, "sum over the atoms from the gas": -0.02}, "work_function_eV": 2.43, "dipole_e_Å": 0.09}}, "vibrations": {"method": "r²SCAN+rVV10, harmonic, with imaginary wavenumbers written as negative", "moving_atoms": "H2", "zero_point_energy_less_the_reactants_eV": 0.14, "wavenumbers_per_cm": [4125, 977, 593, 453, 317, 231]}, "positions_Å": "N107 9.35 1.33 10.22; Ti127 9.37 1.34 12.25; N144 7.36 1.98 12.28; N145 10.02 3.34 12.40; N149 8.67 -0.68 12.39; N150 11.36 0.67 12.38; H245 9.38 0.96 14.36; H246 9.29 1.71 14.36"}, "reactions": [{"sort": "the group's replacement by the co-reactant", "equation": "C₁₂H₂₈NSi* + H₂ → SiMe₂(nOct)(NMe₂) + H*", "reacting_bonds": {"where_the_path's_search_began": "at a Ti atom bonded to one C and five N, for the first molecule that was tried", "bonds_to_form": ["H246–C195"], "bonds_to_break": ["H245–H246"], "pairs_that_the_search_drew_together": ["H245–Ti139"], "bonds_free_to_break_or_stay": ["C195–Ti139", "N196–Ti138"]}, "outcome": "One saddle was found on the path.", "doubts": ["Some of these results are doubtful; see the notes after them."], "reference": "Its energies count from another form of the surface, 0.09 eV below the prepared one in r²SCAN+rVV10.", "values": [{"quantity": "barrier, from the bound molecule to the highest saddle", "eV": {"r²SCAN+rVV10": 0.67, "optB88-vdW": 0.71, "rev-vdW-DF2": 0.66, "RPBE": 0.9}, "agreement": "The slab's 3 methods with dispersion span 0.05 eV, or 7% of r²SCAN+rVV10's value."}, {"quantity": "energy of the highest saddle, from the reactants apart", "eV": {"r²SCAN+rVV10": 0.57, "optB88-vdW": 0.68, "rev-vdW-DF2": 0.64, "RPBE": 1.18}, "agreement": "The slab's 3 methods with dispersion agree on the sign, and span 0.11 eV, or 19% of r²SCAN+rVV10's value. RPBE, without dispersion, has the same sign as r²SCAN+rVV10."}, {"quantity": "reaction energy with all the products on the surface, from the reactants apart", "eV": {"r²SCAN+rVV10": -0.58, "optB88-vdW": -0.47, "rev-vdW-DF2": -0.44, "RPBE": -0.11}, "agreement": "The slab's 3 methods with dispersion agree on the sign, and span 0.14 eV, or 24% of r²SCAN+rVV10's value. RPBE, without dispersion, has the same sign as r²SCAN+rVV10."}, {"quantity": "reaction energy with the by-product in the gas, from the reactants apart", "eV": {"r²SCAN+rVV10": 1.63, "optB88-vdW": 1.89, "rev-vdW-DF2": 1.45, "RPBE": -1.41}, "agreement": "The slab's 3 methods with dispersion agree on the sign, and span 0.44 eV, or 27% of r²SCAN+rVV10's value. RPBE, without dispersion, has the opposite sign to r²SCAN+rVV10."}, {"quantity": "desorption energy of the by-product, which includes the surface's relaxation afterwards, with no barrier searched for", "eV": {"r²SCAN+rVV10": 2.21, "optB88-vdW": 2.36, "rev-vdW-DF2": 1.89, "RPBE": -1.3}, "agreement": "The slab's 3 methods with dispersion agree on the sign, and span 0.47 eV, or 21% of r²SCAN+rVV10's value. RPBE, without dispersion, has the opposite sign to r²SCAN+rVV10."}], "notes": ["The search met a form of the surface 0.09 eV below the one that it began from, and energies count from the lower. A state that doesn't share that form may be too high by about as much."], "states": [{"state": "the path's start", "is": "a minimum", "energy_eV": -0.06, "lengths_Å": {"H246–C195": 2.89, "H245–H246": 0.76, "H245–Ti139": 3.86, "C195–Ti139": 2.27, "N196–Ti138": 2.4}}, {"state": "the saddle", "is": "a saddle", "energy_eV": 0.57, "lengths_Å": {"H246–C195": 1.59, "H245–H246": 0.95, "H245–Ti139": 3.11, "C195–Ti139": 2.51, "N196–Ti138": 2.45}, "angles_deg": {"H245–H246–C195": 162, "Ti139–C195–H246": 70}, "imaginary_wavenumber_per_cm": 967, "bonded_neighbours_Å": {"Ti138": "N118 2.09, N144 2.10, N141 2.11, N143 2.12, N152 2.13, N196 2.45", "Ti139": "N119 2.08, N141 2.12, N145 2.12, N144 2.12, N142 2.13, C195 2.51", "C195": "H199 1.10, H198 1.10, N196 1.50, Ti139 2.51", "N196": "C197 1.48, C195 1.50, Si161 1.79, Ti138 2.45", "H245": "H246 0.95, Ti127 1.97", "H246": "H245 0.95"}, "bader_charges_e": {"Ti138": 1.9, "Ti139": 1.88, "C195": -0.04, "N196": -1.47, "H245": -0.39, "H246": 0.22}, "work_function_eV": 2.49, "dipole_e_Å": 0.03, "other_bonds_since_the_reactants": "Ti127–H245 formed"}, {"state": "the path's end", "is": "a minimum", "energy_eV": -0.58, "lengths_Å": {"H246–C195": 1.1, "H245–H246": 2.36, "H245–Ti139": 3.53, "C195–Ti139": 3.07, "N196–Ti138": 2.55}, "bonded_neighbours_Å": {"Ti138": "N118 2.08, N144 2.10, N141 2.11, N143 2.13, N152 2.13, N196 2.55", "Ti139": "N119 2.00, N145 2.11, N142 2.12, N144 2.12, N141 2.12", "C195": "H199 1.09, H198 1.10, H246 1.10, N196 1.47", "N196": "C195 1.47, C197 1.48, Si161 1.79, Ti138 2.55", "H245": "Ti127 1.78", "H246": "C195 1.10"}, "bader_charges_e": {"Ti138": 1.89, "Ti139": 1.83, "C195": 0.31, "N196": -1.46, "H245": -0.54, "H246": 0.01}, "work_function_eV": 2.46, "dipole_e_Å": 0.05, "other_bonds_since_the_reactants": "Ti127–H245 formed"}, {"state": "the surface after the step", "is": "a minimum", "lengths_Å": {"H245–Ti139": 3.58}, "bonded_neighbours_Å": {"Ti138": "N118 1.99, N143 2.11, N144 2.11, N152 2.11, N141 2.11", "Ti139": "N119 1.99, N144 2.11, N145 2.11, N141 2.12, N142 2.12", "H245": "Ti127 1.77"}, "bader_charges_e": {"Ti138": 1.85, "Ti139": 1.84, "H245": -0.54}, "work_function_eV": 2.78, "dipole_e_Å": -0.25, "other_bonds_since_the_reactants": "Ti127–H245 formed"}, {"state": "the leaving gas", "is": "a molecule of SiC₁₂H₂₉N", "lengths_Å": {"H246–C195": 1.1}, "bonded_neighbours_Å": {"C195": "H199 1.09, H246 1.10, H198 1.10, N196 1.44", "N196": "C195 1.44, C197 1.45, Si161 1.73", "H246": "C195 1.10"}, "bader_charges_e": {"C195": 0.42, "N196": -1.53, "H246": -0.02}, "homo_lumo_gap_eV": {"r²SCAN+rVV10": 4.66}}], "vibrations_at_its_top": {"method": "r²SCAN+rVV10, harmonic, with imaginary wavenumbers written as negative", "moving_atoms": "C12H30NSi", "zero_point_energy_less_the_reactants_eV": 0.12, "wavenumbers_per_cm": [3151, 3100, 3088, 3086, 3085, 3073, 3057, 3038, 3032, 3027, 3025, 3015, 3012, 3005, 3001, 2998, 2993, 2989, 2982, 2977, 2962, 2958, 2949, 2947, 2943, 2941, 2938, 2936, 1685, 1516, 1495, 1491, 1484, 1482, 1475, 1473, 1466, 1463, 1461, 1451, 1449, 1447, 1446, 1436, 1430, 1415, 1397, 1395, 1388, 1385, 1353, 1344, 1337, 1325, 1313, 1309, 1292, 1289, 1276, 1265, 1249, 1246, 1235, 1228, 1197, 1184, 1160, 1136, 1126, 1108, 1098, 1082, 1066, 1049, 1040, 1030, 1011, 999, 973, 969, 916, 886, 878, 844, 843, 806, 783, 757, 749, 733, 724, 714, 699, 681, 649, 635, 617, 559, 501, 447, 439, 408, 399, 355, 335, 309, 291, 280, 275, 259, 252, 238, 221, 209, 195, 175, 174, 163, 154, 148, 132, 127, 120, 106, 92, 80, 70, 61, 55, 49, 39, -961]}, "positions_Å": {"the saddle": "N118 5.35 2.67 10.25; N119 8.01 4.01 10.25; Ti127 9.36 1.36 12.32; Ti138 5.37 2.67 12.34; Ti139 8.01 4.00 12.33; N141 6.01 4.69 12.33; N142 8.68 6.02 12.39; N143 4.68 0.67 12.39; N144 7.34 1.98 12.25; N145 10.03 3.36 12.34; N152 3.34 3.34 12.39; Si161 4.81 3.41 15.75; C162 4.17 5.05 15.13; H163 3.27 4.92 14.52; H164 4.94 5.57 14.55; H165 3.89 5.70 15.96; C166 5.51 3.71 17.47; H167 6.23 4.53 17.46; H168 4.70 3.98 18.15; H169 6.01 2.83 17.88; C170 -2.55 -2.56 16.02; C171 -3.24 -1.23 15.75; C172 -2.50 0.00 16.27; C173 -1.04 0.03 15.85; C174 -0.34 1.37 16.07; C175 1.16 1.21 15.90; C176 2.01 2.47 15.97; C177 3.48 2.09 15.80; H178 -3.14 -3.40 15.66; H179 -2.37 -2.70 17.10; H180 -1.58 -2.61 15.52; H181 -3.40 -1.11 14.67; H182 -4.26 -1.25 16.17; H183 -3.01 0.89 15.90; H184 -2.55 0.03 17.37; H185 -0.48 -0.75 16.37; H186 -0.98 -0.22 14.78; H187 -0.57 1.74 17.08; H188 -0.73 2.12 15.37; H189 1.52 0.50 16.66; H190 1.35 0.72 14.93; H191 1.84 2.99 16.92; H192 1.69 3.17 15.18; H193 3.75 1.37 16.58; H194 3.58 1.53 14.85; C195 7.36 3.51 14.70; N196 6.08 2.73 14.68; C197 6.39 1.36 15.13; H198 7.80 3.47 15.71; H199 7.12 4.58 14.54; H200 5.50 0.73 15.10; H201 6.80 1.35 16.15; H202 7.17 0.92 14.49; H245 9.13 1.80 14.22; H246 8.51 2.52 14.24", "the surface after the step": "N118 5.35 2.67 10.24; N119 8.01 4.01 10.24; Ti127 9.35 1.35 12.47; Ti138 5.34 2.67 12.23; Ti139 8.01 4.00 12.24; N141 6.01 4.67 12.39; N142 8.68 6.02 12.38; N143 4.68 0.68 12.38; N144 7.34 2.01 12.36; N145 10.02 3.35 12.36; N152 3.34 3.34 12.39; H245 9.34 1.35 14.23"}, "notes_on_the_results": {"doubts": ["In the saddle the molecule comes within 2.3 Å of its periodic image, so the values are those of a crowded layer."]}}], "rates": {"about": "Rates are by transition-state theory, from each named method's energies on r²SCAN+rVV10's structures, with a value for each temperature. The spread is the range of the methods' logarithms. rev-vdW-DF2 and optB88-vdW are close kin, so their agreement shows little. Gases are ideal, with their translation, rigid rotation, symmetry number and spin. Calculated vibrations are r²SCAN+rVV10's harmonic ones, of the whole molecule and of the surface's light atoms that it engages. A small imaginary one counts as real, and any under 50 cm⁻¹ is raised to that. Every site is taken to cover 0.2 nm², to match the calculated one, to ignore its neighbours and to trap each molecule that strikes it while it's empty. Desorption follows from that by detailed balance. “At once” marks a constant over kT/h, about 10¹³ s⁻¹, where this theory fails and no spread is given. A reaction's rate is how fast an unreacted site is converted for good, if that were its only reaction. A layer's group that leaves as a molecule counts as lost only once it's in the gas. The rate includes the wait for a molecule, so it can't exceed the collisions, and methods that all reach that limit may still differ on the barrier. Tunnelling, other conformers and a weakly bound molecule's free gliding are left out, so the spread isn't the whole error. These are single steps on an ideal face, and not rates of growth.", "celsius": [150, 250, 350, 450], "gas_pressure_Pa": 10, "log10_collisions_with_a_site_per_second": [5.3, 5.2, 5.2, 5.1], "the_whole_molecule": {"vibrations": "calculated", "entropy_of_adsorption_J_per_mol_K_at_250_C_and_1_bar": -110, "desorption": {"log10_rate_constant_per_second": {"r²SCAN+rVV10": ["at once", "at once", "at once", "at once"], "rev-vdW-DF2": ["at once", "at once", "at once", "at once"], "optB88-vdW": ["at once", "at once", "at once", "at once"]}}, "log10_share_of_sites_taken_if_it_did_not_react": {"r²SCAN+rVV10": [-9.7, -9.7, -9.7, -9.7], "rev-vdW-DF2": [-10.6, -10.5, -10.4, -10.3], "optB88-vdW": [-10.5, -10.4, -10.3, -10.2], "spread": [0.9, 0.8, 0.7, 0.6]}}, "reactions": [{"equation": "C₁₂H₂₈NSi* + H₂ → SiMe₂(nOct)(NMe₂) + H*", "vibrations": "calculated", "over_its_transition_state_from_the_bound_molecule": {"log10_prefactor_per_second_at_250_C": 11.8, "arrhenius_activation_energy_eV_at_250_C": {"r²SCAN+rVV10": 0.61, "rev-vdW-DF2": 0.6, "optB88-vdW": 0.65}, "log10_rate_constant_per_second": {"r²SCAN+rVV10": [4.5, 5.9, 6.8, 7.5], "rev-vdW-DF2": [4.6, 5.9, 6.9, 7.5], "optB88-vdW": [4.0, 5.5, 6.5, 7.2], "spread": [0.6, 0.4, 0.4, 0.3]}}, "log10_reverse_rate_constant_per_second": {"r²SCAN+rVV10": [0.3, 2.7, 4.3, 5.4], "rev-vdW-DF2": [1.1, 3.3, 4.8, 5.9], "optB88-vdW": [0.3, 2.7, 4.2, 5.4], "spread": [0.8, 0.6, 0.6, 0.5]}, "desorption_of_its_by_product": {"log10_prefactor_per_second_at_250_C": 20.8, "arrhenius_activation_energy_eV_at_250_C": {"r²SCAN+rVV10": 2.13, "rev-vdW-DF2": 1.81, "optB88-vdW": 2.28}, "log10_rate_constant_per_second": {"r²SCAN+rVV10": [-4.6, 0.2, 3.5, 5.9], "rev-vdW-DF2": [-0.8, 3.3, 6.1, 8.1], "optB88-vdW": [-6.4, -1.2, 2.3, 4.9], "spread": [5.6, 4.5, 3.8, 3.2]}}, "log10_chance_that_a_colliding_molecule_reacts_before_it_leaves": {"r²SCAN+rVV10": [-15.4, -11.5, -8.9, -7.5], "rev-vdW-DF2": [-13.3, -10.0, -8.7, -7.9], "optB88-vdW": [-18.5, -13.9, -10.9, -8.8], "spread": [5.2, 3.9, 2.2, 1.3]}, "log10_rate_per_site_per_second": {"r²SCAN+rVV10": [-10.2, -6.3, -3.7, -2.3], "rev-vdW-DF2": [-8.0, -4.8, -3.5, -2.7], "optB88-vdW": [-13.2, -8.7, -5.7, -3.6], "spread": [5.2, 3.9, 2.2, 1.3]}}]}, "run_times": ["r²SCAN+rVV10 relaxation, with the learned potential PET-MAD choosing the steps, 5 runs (203 to 246 atoms): 242 to 1,498 s each on 16 vCPUs (AMD EPYC, Intel Xeon).", "r²SCAN+rVV10 single point, with a search for lower electronic states, 8 runs (203 to 246 atoms): 930 to 3,383 s each on 16 vCPUs (AMD EPYC, Intel Xeon).", "r²SCAN+rVV10 relaxation of a molecule in the DFT code, with the learned potential PET-MAD choosing the steps (2 atoms): 15 s on 8 vCPUs (AMD EPYC).", "r²SCAN+rVV10 single point of a molecule in the DFT code, with a search for lower electronic states (2 atoms): 15 s on 8 vCPUs (AMD EPYC).", "search for the step's paths with the learned potential PET-MAD and D3(BJ) (246 atoms): 6,323 s on 32 vCPUs (Intel Xeon).", "r²SCAN+rVV10 search for saddles and their ends in the DFT code, with the learned potential PET-MAD choosing the steps (246 atoms): 9,790 s on 16 vCPUs (Intel Xeon).", "r²SCAN+rVV10 relaxation of a molecule in the DFT code, with the learned potential PET-MAD choosing the steps (43 atoms): 134 s on 16 vCPUs (Intel Xeon).", "r²SCAN+rVV10 single point of a molecule in the DFT code, with a search for lower electronic states (43 atoms): 112 s on 16 vCPUs (Intel Xeon).", "anneals by molecular dynamics, and relaxations with a learned potential, and not DFT (203 atoms): 21 s on one shared H100.", "rev-vdW-DF2 single point of a molecule in the DFT code, with a search for lower electronic states (2 atoms): 9 s on 8 vCPUs (AMD EPYC).", "optB88-vdW single point of a molecule in the DFT code, with a search for lower electronic states (2 atoms): 10 s on 8 vCPUs (AMD EPYC).", "RPBE single point of a molecule in the DFT code, with a search for lower electronic states (2 atoms): 5 s on 8 vCPUs (AMD EPYC).", "rev-vdW-DF2 single point of a molecule in the DFT code, with a search for lower electronic states (43 atoms): 29 s on 16 vCPUs (AMD EPYC).", "optB88-vdW single point of a molecule in the DFT code, with a search for lower electronic states (43 atoms): 55 s on 16 vCPUs (Intel Xeon).", "RPBE single point of a molecule in the DFT code, with a search for lower electronic states (43 atoms): 46 s on 16 vCPUs (Intel Xeon).", "rev-vdW-DF2 single point, with a search for lower electronic states (244 atoms): 1,605 s on 16 vCPUs (Intel Xeon).", "optB88-vdW single point, with a search for lower electronic states (244 atoms): 845 s on 16 vCPUs (Intel Xeon).", "RPBE single point, with a search for lower electronic states (244 atoms): 1,795 s on 16 vCPUs (Intel Xeon).", "rev-vdW-DF2 single points on 4 structures in the DFT code, with a search for lower electronic states (246 atoms): 5,004 s on 16 vCPUs (Intel Xeon).", "optB88-vdW single points on 4 structures in the DFT code, with a search for lower electronic states (246 atoms): 1,921 s on 16 vCPUs (AMD EPYC).", "RPBE single points on 4 structures in the DFT code, with a search for lower electronic states (246 atoms): 1,923 s on 16 vCPUs (AMD EPYC).", "r²SCAN+rVV10 force constants by finite differences in the DFT code, 15 runs (43 to 246 atoms): 901 to 17,640 s each on 16 vCPUs (AMD EPYC, Intel Xeon).", "r²SCAN+rVV10 force constants by finite differences in the DFT code (2 atoms): 29 s on 8 vCPUs (AMD EPYC)."]}